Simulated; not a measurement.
{"formula": "La2Ir3PtP4", "space_group": "P-4m2", "property": "relaxed structure and formation energy", "method": {"name": "r²SCAN", "program": "our DFT code", "known_error": "On compounds other than oxides and halides in our tests, it missed measured formation enthalpies by 0.06 eV per atom and volumes by 1.6% on average. Its competing phases and elements may have used any of our builds. Put on one zero, their energies agreed within 0.13 meV per atom in nine of ten, but about one magnetic run in fifty ended in another state."}, "notes": ["A learned potential took the relaxation's first steps, and DFT finished it. No distortion of lower symmetry was looked for, except any that an order of spins or orbitals brings, so the crystal may be unstable against one.", "The values with spin–orbit coupling rest on a further run, with no atom moved and the spins started along c. All the others leave it out. In our tests on six compounds, our DFT code and VASP differed by 0.01 eV per atom on average in the coupling's effect on the formation energy.", "The hull is built from a list of measured and predicted phases of these elements, in the same method. Most of those were relaxed by a learned potential and then loosely by DFT, which in a few left the potential's cell as it was.", "In our tests the cohesive energies of 22 transition metals missed by 0.4 eV per atom on average, and a compound carries its elements' errors in proportion.", "The states at the Fermi level are averaged over about 0.1 eV.", "A label such as Ir1 counts that element's sites, in the structure's order.", "The formation energy is relative to double hcp La, fcc Ir, fcc Pt and black P (measured enthalpies usually start from red P or else from white P, which lies higher).", "Our list of phases has no other structure of this formula, so none was compared.", "The magnetic orders were compared without spin–orbit coupling, which is strong on Ir, and can change which is lowest."], "caution": "Some of these results are doubtful; see the notes after them.", "structure": {"cell": {"a": 4.244, "c": 9.602}, "sites": [["La", "2g", 0, 0.5, 0.2572], ["Ir", "1a", 0, 0, 0], ["Ir", "2g", 0, 0.5, 0.609], ["Pt", "1b", 0.5, 0.5, 0], ["P", "1c", 0.5, 0.5, 0.5], ["P", "1d", 0, 0, 0.5], ["P", "2g", 0, 0.5, 0.8588]], "relaxed_in": "r²SCAN", "before_relaxation": {"source": "a calculated one from the Alexandria database", "space_group": "P-4m2", "cell": {"a": 4.269, "c": 9.584}, "sites": [["La", "2g", 0, 0.5, 0.2584], ["Ir", "1a", 0, 0, 0], ["Ir", "2g", 0, 0.5, 0.6097], ["Pt", "1b", 0.5, 0.5, 0], ["P", "1c", 0.5, 0.5, 0.5], ["P", "1d", 0, 0, 0.5], ["P", "2g", 0, 0.5, 0.8596]]}}, "values": {"formation_energy_eV_per_atom": -1.124, "energy_above_hull_meV_per_atom": 67, "cohesive_energy_eV_per_atom": 5.97, "band_gap_eV": 0.0, "states_at_fermi_level_per_eV_per_atom": 0.39, "unenhanced_sommerfeld_coefficient_mJ_per_K2_per_mol_of_atoms": 0.93, "density_g_per_cm3": 11.27, "volume_Å3_per_atom": 17.29, "magnetic_order": "antiferromagnetic", "kind_of_order_is_decided_in_this_method": true, "net_moment_μB_per_formula_unit": 0.0, "formation_energy_with_spin_orbit_eV_per_atom": -1.112, "band_gap_with_spin_orbit_eV": 0.0, "states_at_fermi_level_with_spin_orbit_per_eV_per_atom": 0.41, "dimensions_of_bonding": 3, "is_polar": false, "nearest_neighbours_Å": {"Ir–P": 2.37, "Pt–P": 2.52, "La–P": 3.15}, "neighbours": {"La": "8 P (4 at 3.15 and 4 at 3.20 Å), 7 Ir (6 at 3.26 and 1 at 3.38 Å) and 2 Pt at 3.26 Å [1 more P at 3.83 Å]", "Ir1": "4 P at 2.52 Å, 4 Pt at 3.00 Å and 4 La at 3.26 Å [IrP₄ tetrahedron, angles 107 to 115°]", "Ir2": "5 P (4 at 2.37 and 1 at 2.40 Å) and 5 La (4 at 3.26 and 1 at 3.38 Å) [distorted IrP₅ square pyramid]", "Pt": "4 P at 2.52 Å, 4 Ir at 3.00 Å and 4 La at 3.26 Å [PtP₄ tetrahedron, angles 107 to 115°]", "P1 and P2": "4 Ir at 2.37 Å and 4 La at 3.15 Å", "P3": "3 Ir (1 at 2.40 and 2 at 2.52 Å), 2 Pt at 2.52 Å and 4 La at 3.20 Å"}, "shortest_distances_of_other_pairs_Å": {"Ir–Ir": 3.66}, "lowest_mixture_of_other_formulas": [{"formula": "LaIr2P2", "space_group": "C2", "share_of_atoms": 0.5, "formation_energy_eV_per_atom": -1.153, "structure_is_from": "our own calculations"}, {"formula": "La2Ir2Pt2P3", "space_group": "I-4m2", "share_of_atoms": 0.3, "formation_energy_eV_per_atom": -1.257, "structure_is_from": "our own calculations"}, {"formula": "IrP2", "space_group": "P2_1/c", "share_of_atoms": 0.1, "formation_energy_eV_per_atom": -0.829, "structure_is_from": "the Materials Project"}, {"formula": "LaPtP", "space_group": "P6_3/mmc", "share_of_atoms": 0.1, "formation_energy_eV_per_atom": -1.553, "structure_is_from": "the Materials Project"}], "energy_above_that_mixture_meV_per_atom": 67}, "notes_on_the_results": {"notes": ["Through its 8 P, La shares faces with 4 La and 5 Ir, edges with 4 La, 2 Ir and 2 Pt, and corners with 4 La, 8 Ir and 4 Pt. Through its 4 P, Ir1 shares edges with 4 La and 4 Pt, and corners with 8 La and 8 Ir (Ir–P–Ir 115 to 123°). Through its 5 P, Ir2 shares faces with 5 La, edges with 4 Ir, and corners with 4 La, 6 Ir (Ir–P–Ir 123 to 127°) and 2 Pt. Through its 4 P, Pt shares edges with 4 La and 4 Ir, and corners with 8 La, 4 Ir and 4 Pt (Pt–P–Pt 115°).", "DFT often gives a metal weak moments that the real one lacks, so this one's may not be real."]}, "run_times": {"relaxation_and_ground_state": ["The learned potential PET-MAD, first guess at the structure, which DFT may not use (10 atoms): 10 s on 4 vCPUs (AMD EPYC).", "Our DFT code, r²SCAN single point, 12 runs: from 12 s (10 atoms, 192 k-points, light settings) to 63 s (20 atoms, 98 k-points, spin-polarised, light settings) on 4 vCPUs (AMD EPYC), summing to 5.4 min.", "Our DFT code, r²SCAN single point, 7 runs (spin-polarised): from 17 s (10 atoms, 512 k-points) to 37 s (20 atoms, 128 k-points, light settings) on 16 vCPUs, summing to 3.1 min.", "Our DFT code, r²SCAN relaxation (10 atoms, 216 k-points, 6 steps): 27 s on 4 vCPUs (AMD EPYC).", "Our DFT code, r²SCAN relaxation, 2 runs (10 atoms, 512 k-points, 5 steps): 18 s and 25 s (spin-polarised) on 16 vCPUs (AMD EPYC).", "Our DFT code, r²SCAN single point (20 atoms, 108 k-points, spin-polarised, light settings): 53 s on 16 vCPUs (AMD EPYC).", "Our DFT code, r²SCAN single point with band energies (20 atoms, 256 k-points, bands at 88 k-points, spin-polarised): 64 s on 16 vCPUs (AMD EPYC).", "Our DFT code, r²SCAN single point with density of states (20 atoms, 75 k-points, 600-point k-mesh for the density of states, spin-polarised): 36 s on 16 vCPUs (AMD EPYC).", "Our DFT code, r²SCAN+SOC single point with density of states (20 atoms, 75 k-points, 600-point k-mesh for the density of states): 87 s on 16 vCPUs (AMD EPYC).", "Together these used 2.5 vCPU-hours."]}}